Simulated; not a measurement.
{"film": "hydrogenated amorphous silicon carbonitride (SiCN:H) with 21% H", "guest": "K", "method": "Plane-wave PAW DFT in our DFT code, at Γ, in fixed periodic cells with one added atom of the guest. Many starts were proposed by a learned potential, and r²SCAN found every structure here, with a cutoff of 330 eV, coarse grids and a held total spin. Energies are single points at those structures, with a free spin and the program's search for lower electronic states, in r²SCAN, r²SCAN+rVV10 and PBEsol at 570 eV, and in HSE06 and DD-PBE0 at 510 eV. (The cutoffs are smooth, and the program's warnings quote their upper ends, 10% higher.) Another method may prefer another site, spin or path than r²SCAN's. DD-PBE0 is PBE0 with 1/ε∞ of exact exchange, here 0.23. A full shell with a wide gap was tested for a magnetic state only in r²SCAN. There is no spin–orbit coupling, and no thermal or zero-point term. A cell's highest filled and lowest empty Kohn–Sham levels are given where they lie at the guest, shifted for its images, which can put them outside the gap.", "cells": "The film is modelled by 5 periodic cells, with no surface, which were chosen from 12 for a low energy and a wide gap. Each was built from chosen groups, with no dangling bond, by Wooten, Winer and Weaire's bond switching on our own rough springs, at a chosen 2.35 g/cm³, so its chemistry is assumed, and a deposited film has more defects. The learned potential PET-MAD-S 1.6 then relaxed each, with or without a brief anneal, and kept whichever of 60 or more local disturbances lowered it, and r²SCAN+rVV10 relaxed it to zero stress. This record uses 2 of them. Once relaxed, the first has one twofold N.", "check_against_measurements": "We found no measured energy of solution or charge level to check these against. Ten ions' bonds in silica, two silicate glasses and As₂Se₃ were a mean of 3.7% from those in X-ray absorption, and mostly too long, which missed our mark of 3%. The measured ions have compensating charges nearby, which these lack, and six are in a glass of another composition.", "known_errors": "Cells scatter by a median 0.14 eV, and in 10 trials another seed's first search moved the stablest energy by a mean of 0.15 eV (each about 6% of a typical one), and at worst by 0.65 eV. In cells four times as large, 9 energies at charge +1 moved by a mean of 0.02 eV (about 1%), 16 at +2 by 0.10 eV (2%), and 10 at higher charges by 0.25 eV (5%), and at worst by 0.53 eV. About a tenth of charged sites have a potential that is centred away from the guest, and can be further off. VASP's r²SCAN, at the same structures, differed from 21 energies of solution by a mean of 0.04 eV (1.5%). A search twice as hard found a site over 0.1 eV lower for 16 of 81 charges, and ended that much higher for 3. Real films have rarer and deeper sites, and other defects, than a few small cells do, and their density may differ.", "film_alone": {"atoms_in_a_cell": {"Si": 46, "N": 32, "C": 26, "H": 28}, "r²SCAN_permittivity_at_Γ_as_a_median_of_three_cells": {"static": 7.48, "optical": 4.29}, "gap_at_Γ_eV": {"r²SCAN": 3.16, "r²SCAN+rVV10": 3.14, "PBEsol": 2.68, "HSE06": 3.91, "DD-PBE0": 4.5}, "flaws_summed_over_these_cells": {"N with 2 bonds": 1, "C with 5 bonds": 1, "Si with 5 bonds": 1, "N with 4 bonds": 1}}, "definitions": "An energy of solution is that of moving one atom from its own crystal (bcc K, relaxed in each semilocal method on a dense mesh), or from the vacuum, to the lowest site found in a cell. Any electrons go to or from the middle of that method's gap. A real contact sets another Fermi level, and each eV higher adds the charge × 1 eV, so a negative energy needn't mean that the metal dissolves. A charge is the whole cell's, and needn't be the guest's oxidation state. Its images are corrected by Kumagai and Oba's scheme. Charges from 0 to +1 were tried. A learned potential relaxed over 100 starts in a cell, in its voids and its bonds, and at each charge r²SCAN relaxed the lowest few and some others. The guest replaces no atom, so a slow reaction with the film could end lower. A charge has values only if r²SCAN leaves no loose electron, hole or spin in the film in at least half of the cells, though the film's own bonds may take up or give a pair of electrons. A level under 0 or over the gap lies in a band. Two of the film's atoms count as bonded up to 0.33 Å over their covalent radii's sum, unless both are Si, Ge, B or P and they share two or more N, O or C neighbours. A bond is listed as broken or made only if their distance also changes by over 0.5 Å, and a metal's contacts with metals, Si or Ge aren't listed.", "stablest_charge_at_mid-gap": {"r²SCAN": "0", "r²SCAN+rVV10": "0", "HSE06": "0", "DD-PBE0": "0"}, "references'_moments_μB": {"the_free_atom": 1.0}, "mean_charge_levels_over_the_valence_edge_eV": {"r²SCAN": {"+1/0": 1.0}, "r²SCAN+rVV10": {"+1/0": 1.02}, "PBEsol": {"+1/0": 1.11}, "DD-PBE0": {"+1/0": 1.97}}, "methods_agree_on": {"the_stablest_charge": true, "the_sign_from_its_crystal": true, "the_sign_from_the_free_atom": true}, "by_charge": {"0": {"r²SCAN_lowest_sites": {"cell 1": {"from_its_crystal_eV": -1.42, "film's_bonds_changed": {"broken": {"Si–C": 3, "Si–N": 1}, "made": {"Si–N": 2, "Si–C": 1, "Si–Si": 1}}, "neighbours_Å": "N 2.72, N 2.73, N 2.74, N 2.87, C 2.98, N 3.31", "cell's_moment_μB": 1.0, "guest's_Hirshfeld_moment_μB": 0.02, "lowest_empty_level": {"over_the_film's_valence_edge_eV": 1.22, "share_on_the_guest": 0.01}, "atoms_within_3.6_Å_of_the_guest_xyz": "N -1.43 -2.32 0.06; N -1.43 2.32 -0.27; N 2.28 -0.26 1.49; N 1.46 2.38 -0.64; H -2.32 -1.85 -0.09; C 2.26 -1.50 -1.25; Si -0.10 2.69 -1.41; H -0.21 1.73 -2.54; Si -0.92 -2.48 1.68; H -1.33 -0.21 2.86; H -1.83 -1.01 -2.39; Si 3.23 -0.39 -0.01; H -3.26 0.32 0.22; N 0.16 2.64 2.00; C -1.14 -1.82 -2.59; C 0.95 -2.85 1.59; Si 1.53 3.01 1.02; C -1.76 -1.22 2.87"}, "cell 2": {"film's_bonds_changed": {"broken": {"Si–N": 1, "Si–C": 2, "C–H": 1}, "made": {"Si–H": 1, "Si–C": 1}}, "neighbours_Å": "H 2.49, H 2.67, N 2.83, N 2.86, N 3.25, N 3.31", "guest's_Bader_charge_e": 0.87, "cell's_moment_μB": 1.0, "atoms_within_3.6_Å_of_the_guest_xyz": "H 0.04 2.23 1.11; H 1.04 -2.20 -1.10; N -2.49 -1.08 0.80; N -1.34 0.39 -2.50; H -0.82 0.98 2.73; H -0.71 -0.15 -3.10; N -2.54 2.00 0.31; N -0.40 -1.83 2.74; H 1.31 0.18 -3.14; Si -3.36 0.43 0.39; H 3.48 0.16 -0.29"}}}, "+1": {"mean_from_its_crystal_eV": {"r²SCAN": -1.09, "r²SCAN+rVV10": -1.33}, "mean_from_the_free_atom_eV": {"r²SCAN": -1.94, "r²SCAN+rVV10": -2.25, "PBEsol": -1.93, "HSE06": -1.73, "DD-PBE0": -1.74}, "r²SCAN_lowest_sites": {"cell 1": {"from_its_crystal_eV": -0.94, "charge_correction_in_that_eV": 0.26, "film's_bonds_changed": {"broken": {"Si–N": 2, "Si–C": 2}, "made": {"Si–N": 2, "Si–C": 1}}, "neighbours_Å": "N 2.73, N 2.74, N 2.83, N 2.84, H 2.87, C 3.04, N 3.05", "guest's_Bader_charge_e": 0.83, "cell's_moment_μB": 0}, "cell 2": {"from_its_crystal_eV": -1.24, "charge_correction_in_that_eV": 0.29, "film's_bonds_changed": "none", "neighbours_Å": "H 2.42, H 2.53, N 2.85, N 2.87, N 3.09", "guest's_Bader_charge_e": 0.87, "cell's_moment_μB": 0, "atoms_within_3.6_Å_of_the_guest_xyz": "H 0.36 2.25 0.83; H 1.26 -2.11 -0.59; N -2.40 -1.32 0.78; N -1.31 0.24 -2.54; H -0.81 0.86 2.71; N -2.52 1.74 0.40; H -0.67 -0.29 -3.13; Si -3.29 0.16 0.41; N -0.35 -2.05 2.75; H 1.31 -0.01 -3.19; H 3.48 -0.18 -0.30"}}}}, "doubts": ["Some of these results are doubtful; see the notes after them."], "notes_on_the_results": {"doubts": ["No lower charge than the stablest was tried.", "At charge 0 in cell 1, the guest binds to or undoes a flaw of the cell's own (C with 5 bonds), which may hold some of the charge, and may be rarer in a real film.", "At charge 0 in cell 1, a site that was lower only by the film's own settling was passed over.", "At charge 0 in cell 2, in r²SCAN, r²SCAN+rVV10, PBEsol and HSE06, a hole lies in the film, or in a new bond between its anions.", "At charge 0 in cell 2, in DD-PBE0, much of the spin lies in the film, away from the guest.", "At charge 0 in cell 2, the guest binds to or undoes a flaw of the cell's own (N with 4 bonds), which may hold some of the charge, and may be rarer in a real film.", "At charge +1 in cell 1, the guest binds to or undoes a flaw of the cell's own (C with 5 bonds, N with 2 bonds), which may hold some of the charge, and may be rarer in a real film.", "At charge +1 in cell 1, the film ends 1.40 eV lower in r²SCAN once the guest is taken out again, and that gain isn't counted."]}, "run_times": ["the guest's starting places, by geometry alone, 2 runs: 32 to 35 s each on 4 vCPUs (Intel Xeon).", "relaxations with a learned potential, and not DFT, 8 runs (133 atoms): 7 to 39 s each on one shared H100.", "relaxations at each charge, in r²SCAN at the searches' cutoff, in our DFT code, 2 runs (133 atoms): 437 to 574 s each on 8 vCPUs (AMD EPYC).", "single points in r²SCAN, then r²SCAN+rVV10, then PBEsol, with the search for lower states, in our DFT code, 6 runs (132 to 133 atoms): 62 to 430 s each on 8 vCPUs (AMD EPYC, AMD EPYC 9755, Intel Xeon).", "single points in HSE06, then DD-PBE0, with the search for lower states, in our DFT code, 2 runs (132 atoms): 12 s each on one H200.", "relaxations at each charge, in r²SCAN at the searches' cutoff, in our DFT code, 2 runs (133 atoms): 210 to 304 s each on 4 vCPUs (Intel Xeon).", "relaxations of the film with the guest taken out, in r²SCAN at the searches' cutoff, in our DFT code, 5 runs (132 atoms): 47 to 322 s each on 4 vCPUs (AMD EPYC, Intel Xeon).", "single points in r²SCAN, with the search for lower states, in our DFT code, 5 runs (132 atoms): 41 to 207 s each on 8 vCPUs (AMD EPYC, AMD EPYC 9755, Intel Xeon).", "single points in HSE06, then DD-PBE0, with the search for lower states, in our DFT code, 2 runs (133 atoms): 26 s each on one H100.", "single points in HSE06, then DD-PBE0, with the search for lower states, in our DFT code, 2 runs (133 atoms): 108 to 270 s each on 16 vCPUs (AMD EPYC, Intel Xeon).", "the free atom in r²SCAN, in our DFT code (1 atoms): 40 s on 8 vCPUs (AMD EPYC).", "the free atom in r²SCAN+rVV10, in our DFT code (1 atoms): 37 s on 8 vCPUs (AMD EPYC).", "the free atom in PBEsol, in our DFT code (1 atoms): 19 s on 8 vCPUs (AMD EPYC).", "the free atom in HSE06, in our DFT code (1 atoms): 25 s on 8 vCPUs (AMD EPYC).", "the free atom in DD-PBE0, in our DFT code (1 atoms): 42 s on 8 vCPUs (AMD EPYC).", "the guest's own crystal, relaxed in r²SCAN, in our DFT code (1 atoms): 12 s on 8 vCPUs (AMD EPYC).", "the guest's own crystal, relaxed in r²SCAN+rVV10, in our DFT code (1 atoms): 15 s on 8 vCPUs (AMD EPYC).", "the guest's own crystal, relaxed in PBEsol, in our DFT code (1 atoms): 11 s on 8 vCPUs (AMD EPYC)."]}